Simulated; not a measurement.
{"property": "capture of carriers at a defect's level", "host": "monoclinic HfO₂", "formula": "HfO2", "space_group": "P2_1/c", "defect": "S on a site of O next to Y on a site of Hf", "symbol": "S_O–Y_Hf", "level": "(0/-1)", "lies_on": "site 2 of O's 2 kinds (3 Hf at a mean 2.08 Å in the crystal)", "series": ["Capture at the levels of S_O–Y_Hf in monoclinic HfO₂", "Capture at the (0/-1) level of S_O in monoclinic HfO₂, alone and with a neighbouring defect", "Capture at the (0/-1) level of Y_Hf in monoclinic HfO₂, alone and with a neighbouring defect"], "method": "Every value is calculated by DFT, and not measured, in our plane-wave PAW DFT code. Each is under its method's name: the screened hybrid HSE06; DD-r²SCAN, which is r²SCAN with a share of 1/ε∞ = 0.22 of unscreened exact exchange; the middle-range hybrid HISS; or plain r²SCAN, whose gap is too narrow. The cell has 144 sites, on r²SCAN's lattice, with one mean-value k-point and smooth cutoffs centred on 510 eV (HSE06 and HISS) and 540 eV (DD-r²SCAN and r²SCAN). Each charge's start came from a search of many sites, shapes and spins in r²SCAN and HSE06, on an earlier build. HSE06 relaxed those starts. To find two states that a downhill path joins, one charge's structure is then given the other charge and relaxed. Each method relaxed both states at those spins, and followed each along the line through the minima, with closed shells kept unpolarised. Lower electronic states were searched for at both minima's structures, and not at the other points. The points take a looser SCF tolerance than the default, which moved a test's energy by under 0.2 meV. Where the carrier leaves its orbital on the defect, the difference of the two curves is extended as a straight line. Levels have Kumagai and Oba's correction (Phys. Rev. B 89, 195205), and count from that method's own band edges. The ions beyond the cell are added, as a second vibration that a point charge displaces, to the relaxation energies, Huang–Rhys factors, light, barriers and cross-sections. Cross-sections follow Alkauskas, Yan and Van de Walle (Phys. Rev. B 90, 075202), on each method's anharmonic curves. All take HSE06's electron–phonon coupling with the bands within 26 meV of the edge, uncorrected for the cell's charge, and a point charge's Sommerfeld factor at HSE06's harmonic mean mass. That analysis is by our own code. There is no spin–orbit coupling, dispersion term, vibrational entropy or narrowing of the gap by vibrations.", "lab_check": {"result": "This kind missed most of the marks that were set before it was compared with measurements. Only its levels passed. The figures are HSE06's, mostly for Si, Ge and GaN, and no gate oxide or silicon nitride was checked.", "levels": "Passed in HSE06 and DD-r²SCAN, and missed in the other two. 55 of 57 were found, and missed by 0.13 eV on average (10% of the gap), and by up to 0.67. DD-r²SCAN's missed by 0.13, HISS's by 0.18 and r²SCAN's by 0.28. Differences within a host missed by 0.14 eV, which is 90% of their mean size, though those over 0.2 eV had the right sign in 93% of pairs. The only three in oxides (Ga₂O₃ and ZnO) were all about 0.4 eV too shallow (34 to 71% of their depth). HSE06's gaps of GaN and AlN are 8% too narrow, and the other hybrids' 5 to 16% too wide. Oxides' gaps may be further off.", "relaxation_energies": "Missed. 20 were too large by 0.17 eV on average (53% of the measured mean), as an offset and not a factor, and the other hybrids' were larger still. In GaN about 0.07 eV of that comes from how the measured ones are defined. Changes within a host were good to 28%, and those over 0.1 eV had the right sign in 96% of pairs. Ten phonon energies were 37% too low, largely as they leave out the ions beyond the cell.", "light": "Missed. All 16 energies were too low, by 0.45 eV on average (17%; DD-r²SCAN's missed by 12% and HISS's by 11%) and by up to 1.3 in ZnO, though changes over 0.2 eV within a host all had the right sign. Ten widths in GaN were within 11% on average, but their order was unreliable.", "cross_sections": "Missed badly. 30 of 44 got a value. The 16 that release under three times their relaxation energy were off by a median factor of 10, and by up to 10⁵. The other 14 were off by a median factor of about 6,000, and by up to 10¹⁰ or more, nearly all too low, as were all 7 at attractive centres.", "barriers": "Missed. The cross-sections' own had a value for only 11, which missed by 0.02 eV on average, or as much as their size. Of the 16 classical barriers on the curves, 8 were under 0.1 eV, and the rest were 0.12 to 2.3 eV. So a high barrier or a small cross-section here doesn't show that the real capture is slow."}, "known_error": "A random sample, of 69 levels of 25 defects, was repeated in HSE06 in a cell about twice as large, at one k-point. In gaps over 2 eV the levels moved by 0.3% of the gap on average, the relaxation energies by 1.5% of their mean and the barriers by 5% of theirs. In narrower gaps those were 1.3%, 7% and 27%, the last mostly in a few cases. Cross-sections typically moved under twofold, but at worst by over 10⁵ (in Ge). By the later, fuller set of those repeats, about one in nine distances between the minima, and one in seven Huang–Rhys factors, moved by 10% or more. Searching 26 crossings in all coordinates changed their barriers by about 20% of their mean, and lowered 5 by over 0.1 eV. In a small cell, VASP's HSE06 repeated 172 sums of the two relaxation energies to 0.3% of their mean in the wider gaps, and to 0.5% in the narrower. In one more it ended in another electronic state, and was 55% higher. A barrier that rests on an extended curve is rough. Searching 61 defects again, with three times the random moves, found a lower state at 7 of their 183 stable charges (4%).", "definitions": "Q is the mass-weighted distance along the straight line from the higher charge's minimum (x = 0) to the lower's (x = 1). A charge's relaxation energy is its energy at the other's structure above its own minimum. Its phonon energy is from the cell's curvature along Q about that minimum, and its Huang–Rhys factor counts the phonons in its relaxation. A barrier on the curves is the least classical energy at which the two states meet, with the carrier at its band's edge. Tunnelling or a crossing off the line can make a real activation energy far lower, and a repulsive centre's field adds to it. Marcus's is (released − λ)²/4λ, for the mean relaxation energy λ, where the two are within twofold. A capture is inverted if it releases more than the final charge's relaxation energy. Light's energies are vertical ones, between the level and that band's edge. They're given where they lie in the gap and both charges keep the carrier on the defect, and don't show that it glows. A width is at half height, for a Gaussian. It takes one vibration along the line for all those in the cell, and so is narrower than they would give wherever soft and stiff ones both take part. A cross-section is for direct capture by many phonons alone, into one final structure, and is the coefficient over √(3kT/m), with the density-of-states mass. It leaves out capture through excited or hydrogen-like states, other vibrations, Auger capture and light, so a real one can be far larger. The carrier is taken to be in its band, though many oxides trap holes by themselves. A host's atom between the sites, with an empty site beside it, has sometimes just swung aside by about 1 Å, with its bonds whole. A small v is a vacancy.", "notes_with_values_in_HSE06_unless_they_name_another_method": ["In this host HSE06 traps a hole with no defect, about 0.11 eV from its band's edge. So a defect binds one only by as much as its level is deeper than that.", "Some of these results are doubtful; see the notes after them."], "band_gap_eV": {"HSE06": 5.72, "DD-r²SCAN": 6.58, "HISS": 6.58, "r²SCAN": 4.59}, "level_above_valence_band_eV": {"HSE06": 1.91, "DD-r²SCAN": 2.33, "HISS": 2.41, "r²SCAN": 1.22}, "distance_between_the_minima_u½Å": {"HSE06": 2.77, "DD-r²SCAN": 2.76, "HISS": 2.74, "r²SCAN": 2.55}, "longest_move_of_an_atom_Å": {"HSE06": 0.24, "DD-r²SCAN": 0.24, "HISS": 0.25, "r²SCAN": 0.21}, "part_of_each_relaxation_energy_from_ions_beyond_the_cell_eV": 0.28, "states": [{"charge": 0, "net_spin_μB": 1, "structure_in_HSE06": "One S lies between the sites, with 8 O at 2.35 to 2.99 Å, 3 Hf at 2.44 to 2.76 Å and 1 Y at 2.90 Å. One Y lies on a 7-fold site of Hf, with 6 O at 2.15 to 2.32 Å and 1 S at 2.90 Å. A 3-fold site of O is empty, 1.04 Å from the S and 2.20 Å from the Y. Those two atoms are 2.90 Å apart. Only an atom's twelve nearest neighbours are counted, and others may be as near as the last.", "relaxation_energy_eV": {"HSE06": 1.04, "DD-r²SCAN": 1.07, "HISS": 1.12, "r²SCAN": 0.88}, "phonon_energy_meV": {"HSE06": 31, "DD-r²SCAN": 32, "HISS": 33, "r²SCAN": 30}, "Huang_Rhys_factor": {"HSE06": 28.0, "DD-r²SCAN": 28.0, "HISS": 29.0, "r²SCAN": 24.0}}, {"charge": -1, "net_spin_μB": 0, "structure_in_HSE06": "One S lies 0.84 Å from a 3-fold site of O, with 3 Hf at 2.38 to 2.90 Å, 8 O at 2.65 to 3.00 Å and 1 Y at 2.67 Å. One Y lies on a 7-fold site of Hf, with 6 O at 2.16 to 2.36 Å and 1 S at 2.67 Å. Those two atoms are 2.67 Å apart. Only an atom's twelve nearest neighbours are counted, and others may be as near as the last.", "relaxation_energy_eV": {"HSE06": 1.36, "DD-r²SCAN": 1.4, "HISS": 1.46, "r²SCAN": 1.17}, "phonon_energy_meV": {"HSE06": 33, "DD-r²SCAN": 34, "HISS": 35, "r²SCAN": 33}, "Huang_Rhys_factor": {"HSE06": 36.0, "DD-r²SCAN": 36.0, "HISS": 37.0, "r²SCAN": 30.0}}], "electron_capture": {"reaction": "S_O–Y_Hf(0) + e⁻ → S_O–Y_Hf(-1)", "centre": "neutral", "energy_released_eV": {"HSE06": 3.81, "DD-r²SCAN": 4.25, "HISS": 4.17, "r²SCAN": 3.36}, "barrier_rests_on_an_extended_curve_in": "HSE06", "Marcus's_barrier_eV": {"HSE06": 1.43, "DD-r²SCAN": 1.84, "HISS": 1.6, "r²SCAN": 1.33}, "emitted_light_eV": {"HSE06": 2.45, "DD-r²SCAN": 2.85, "HISS": 2.71, "r²SCAN": 2.19}, "its_width_at_0_K_eV": {"HSE06": 0.61, "DD-r²SCAN": 0.62, "HISS": 0.64, "r²SCAN": 0.57}, "absorbed_light_that_frees_the_carrier_eV": {"HSE06": 4.85, "DD-r²SCAN": 5.32, "HISS": 5.29, "r²SCAN": 4.25}, "direct_multiphonon_cross_section_at_300_K_cm²": {"HSE06": 2.4e-24, "DD-r²SCAN": "under 1e-24", "HISS": "under 1e-24", "r²SCAN": 2.3e-23}, "in_HSE06": {"coupling_eV_per_u½Å": 0.015, "coupling_taken_at": "S_O–Y_Hf(-1)", "Sommerfeld_factor_at_300_K": 1.0, "coefficient_at_300_K_cm³_per_s": 2.3e-17, "cross_section_cm²": {"150 K": "under 1e-24", "450 K": 1.3e-22}, "its_activation_energy_near_300_K_eV": 0.24}}, "hole_capture": {"reaction": "S_O–Y_Hf(-1) + h⁺ → S_O–Y_Hf(0)", "centre": "attractive", "energy_released_eV": {"HSE06": 1.91, "DD-r²SCAN": 2.33, "HISS": 2.41, "r²SCAN": 1.22}, "barrier_rests_on_an_extended_curve_in": "DD-r²SCAN, HISS and r²SCAN", "barrier_on_the_curves_eV": {"r²SCAN": 0.04}, "Marcus's_barrier_eV": {"HSE06": 0.11, "DD-r²SCAN": 0.24, "HISS": 0.24, "r²SCAN": 0.01}, "emitted_light_eV": {"HSE06": 0.87, "DD-r²SCAN": 1.26, "HISS": 1.29, "r²SCAN": 0.34}, "its_width_at_0_K_eV": {"HSE06": 0.47, "DD-r²SCAN": 0.48, "HISS": 0.49}, "absorbed_light_that_frees_the_carrier_eV": {"HSE06": 3.27, "DD-r²SCAN": 3.73, "HISS": 3.87, "r²SCAN": 2.39}, "doubts_on_the_cross_section": "With the coupling at S_O–Y_Hf(-1) instead, HSE06 gives 8.8e-18 cm². An attractive centre often captures much faster through its hydrogen-like states. A value over 1.4e-14 cm² passes what s-wave scattering allows at 300 K, so it only shows that the capture is very fast.", "direct_multiphonon_cross_section_at_300_K_cm²": {"HSE06": 1.8e-16, "DD-r²SCAN": 8.1e-19, "HISS": 8.3e-19, "r²SCAN": 2.1e-14}, "its_range_among_the_hybrids_in_decades": 2.3, "in_HSE06": {"coupling_eV_per_u½Å": 0.011, "coupling_taken_at": "S_O–Y_Hf(0)", "Sommerfeld_factor_at_300_K": 15.0, "coefficient_at_300_K_cm³_per_s": 1.2e-09, "cross_section_cm²": {"150 K": 1.5e-16, "450 K": 3e-16}, "its_activation_energy_near_300_K_eV": 0.02}}, "agreement_between_methods": {"the_level_lies": {"in the gap's lower half": "HSE06, DD-r²SCAN, HISS and r²SCAN"}, "the_lower_barrier_on_the_curves_is": {"the hole's": "HSE06, DD-r²SCAN, HISS and r²SCAN"}, "the_electron's_capture_is": {"inverted": "HSE06, DD-r²SCAN, HISS and r²SCAN"}, "the_hole's_capture_is": {"inverted": "HSE06, DD-r²SCAN, HISS and r²SCAN"}, "range_of_λ_among_the_hybrids_as_percent_of_its_mean": 8}, "atoms_in_HSE06": {"orbital_that_takes_the_carrier": "By Löwdin's projections at x = 0.5 and one k-point, which can make like atoms differ, it has 52% on S1 (mostly p) and 19% on O7 (mostly p), and 2% on the half of the atoms that is furthest from the defect.", "bonds_and_near_distances_that_change_most_Å_from_0_to_-1": ["S1–O7 2.35 → 2.74", "S1–Y1 2.904 → 2.666", "Hf3–S1 2.760 → 2.895", "Hf6–S1 3.465 → 3.566", "Hf4–S1 3.250 → 3.168", "O4–Hf5 2.233 → 2.154", "O10–Hf3 2.224 → 2.298"], "columns": "atom | place at x = 0, in Å from the defect's middle | move to x = 1, in Å | moments at x = 0 and 1, in μB | Bader charges likewise", "nearest_atoms": ["Y1 | -0.41 0.33 -1.60 | 0.01 0.01 0.02 | 0.04 0.00 | 2.24 2.22", "S1 | 0.08 0.05 1.25 | -0.02 -0.02 -0.22 | 0.49 0.00 | -0.79 -1.21", "O1 | 0.77 -1.35 -2.23 | 0.00 0.01 -0.02 | 0.00 0.00 | -1.38 -1.37", "O2 | 1.48 1.33 -1.18 | 0.03 0.01 -0.05 | 0.02 0.00 | -1.37 -1.37", "O3 | -1.12 1.81 -3.04 | 0.00 0.01 -0.01 | 0.00 0.00 | -1.41 -1.41", "O4 | -1.54 1.89 -0.32 | -0.05 0.06 -0.05 | 0.03 0.00 | -1.41 -1.41", "O5 | -1.99 -0.96 -0.50 | -0.07 0.00 -0.02 | 0.00 0.00 | -1.42 -1.42", "O6 | -1.59 -0.81 -3.24 | 0.00 0.00 0.00 | 0.00 0.00 | -1.41 -1.42", "Hf1 | -1.04 -2.11 1.11 | 0.02 0.02 0.04 | 0.03 0.00 | 2.67 2.66", "O7 | -0.20 -1.42 3.06 | -0.10 -0.13 0.17 | 0.27 0.00 | -1.23 -1.36", "Hf2 | 2.34 0.82 0.64 | -0.05 0.00 0.00 | 0.02 0.00 | 2.67 2.67", "O8 | 1.06 2.42 1.25 | 0.03 0.04 0.00 | 0.03 0.00 | -1.34 -1.35", "O9 | 0.85 -2.92 1.28 | -0.01 -0.02 0.04 | 0.00 0.00 | -1.37 -1.37", "Hf3 | -1.28 0.29 3.64 | 0.04 -0.06 -0.03 | 0.00 0.00 | 2.76 2.75", "Hf4 | -3.05 0.68 0.64 | 0.03 -0.01 -0.02 | 0.00 0.00 | 2.77 2.77", "Hf5 | -2.65 2.87 -1.99 | 0.00 0.01 -0.01 | 0.00 0.00 | 2.77 2.77", "Hf6 | 1.64 -2.34 3.22 | -0.07 0.02 0.02 | 0.01 0.00 | 2.77 2.77", "O10 | -2.35 1.80 4.87 | 0.00 0.01 -0.01 | 0.00 0.00 | -1.41 -1.41"]}, "curves_in_HSE06": {"columns": "x | Q in u½Å | the cell's energy in eV above its own minimum, of S_O–Y_Hf(0) | of S_O–Y_Hf(-1). Brackets mark a point that the curve leaves out, as one charge's electrons are changing their state there or before it, and a dash one that wasn't obtained.", "points": ["-1.56 | -4.32 | 2.573 | (6.747)", "-1.17 | -3.23 | 1.410 | (5.194)", "-0.79 | -2.19 | 0.620 | 3.577", "-0.41 | -1.14 | 0.158 | 2.187", "0.00 | 0.00 | 0.000 | 1.073", "0.25 | 0.69 | 0.053 | 0.595", "0.50 | 1.38 | 0.203 | 0.261", "0.75 | 2.08 | 0.439 | 0.065", "1.00 | 2.77 | 0.753 | 0.000", "1.37 | 3.79 | 1.341 | 0.137", "1.77 | 4.90 | (2.150) | 0.600", "2.17 | 6.02 | – | 1.407", "2.59 | 7.16 | – | 2.614"]}, "host_crystal": {"primitive_cell_Å": ["5.1136 0.0000 -0.0068", "0.0000 5.1816 0.0000", "-0.8647 0.0000 5.2237"], "supercell_matrix": [[-1, 2, -1], [1, 2, 1], [2, -1, -1]], "nearest_image_Å": 12.4, "means_over_directions_in_r²SCAN": {"optical_permittivity": 4.55, "static_permittivity": 17.6, "mean_longitudinal_optical_phonon_meV": 83}, "masses_of_one_band_and_valley_in_HSE06": {"electron": {"density_of_states": 1.6, "harmonic_mean": 1.3}, "hole": {"density_of_states": 3.1, "harmonic_mean": 2.7}}}, "notes_on_the_results": {"notes_with_values_in_HSE06_unless_they_name_another_method": ["In S_O–Y_Hf(0), S has left its site.", "S_O–Y_Hf(0) is never the lowest charge (a negative U), by at least 0.40 eV: +1 and -1 are equal at 2.31 eV from the valence band's edge."]}, "run_times": ["HSE06 relaxation and search for lower electronic states in our DFT code, 3 runs (144 atoms): 29 to 42 s each on one H100.", "HSE06 in our DFT code: both charges' relaxations, the points of both curves, and the searches for lower electronic states (144 atoms): 232 s on one H100.", "HSE06 relaxation of the perfect supercell, and band edges in the primitive cell, in our DFT code (144 atoms): 19 s on one H200.", "HSE06 electron–phonon couplings with the band edges in our DFT code (144 atoms): 172 s on one H100.", "DD-r²SCAN in our DFT code: both charges' relaxations, the points of both curves, and the searches for lower electronic states (144 atoms): 390 s on one H100.", "DD-r²SCAN relaxation of the perfect supercell, and band edges in the primitive cell, in our DFT code (144 atoms): 17 s on one H200.", "HISS in our DFT code: both charges' relaxations, the points of both curves, and the searches for lower electronic states (144 atoms): 307 s on one H100.", "HISS relaxation of the perfect supercell, and band edges in the primitive cell, in our DFT code (144 atoms): 49 s on one H200.", "r²SCAN in our DFT code: both charges' relaxations, the points of both curves, and the searches for lower electronic states (144 atoms): 1,124 s on 32 vCPUs (AMD EPYC 9755).", "r²SCAN relaxation of the perfect supercell, and band edges in the primitive cell, in our DFT code (144 atoms): 20 s on 32 vCPUs (AMD EPYC)."]}